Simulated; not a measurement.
{"formula": "Pb3Bi2S6", "space_group": "Cmcm", "property": "relaxed structure and ground state", "method": {"name": "revPBE", "program": "dft", "in_general": "The crystal is relaxed with density functional theory in a plane-wave PAW code, using revPBE, a GGA functional, with spin. DFT starts from a learned potential's guess (PET-MAD or PET-OMat) where that lies near the starting structure, and from the starting structure too where the guess goes far. A few collinear magnetic orders are tried wherever a moment survives, and the relaxation keeps the starting symmetry unless such an order lowers it. All this is at 0 K, for perfectly ordered crystals, without zero-point energy, spin–orbit coupling, a Hubbard U or long-range dispersion forces.", "caveats": ["Spin–orbit coupling, which is left out, may narrow or close this gap. In our tests on 266 insulators with bismuth, pooled over methods from PBE and r²SCAN to hybrids and G₀W₀, it took 0.45 eV off the gap in the median, and up to 1.7.", "The real crystal has Pb and Bi mixed almost equally on two sites. This is an ordered model of it, with Bi on the one that it seems to prefer."]}, "structure": {"cell": {"a": 4.171, "b": 13.835, "c": 21.111}, "sites": [["Pb", "4c", 0, 0.1938, 0.25], ["Bi", "8f", 0, 0.0853, 0.6315], ["Pb", "8f", 0, 0.3594, 0.549], ["S", "4a", 0, 0, 0], ["S", "4c", 0, 0.8323, 0.25], ["S", "8f", 0, 0.2717, 0.1053], ["S", "8f", 0, 0.4577, 0.6627]], "relaxed_in": "revPBE", "starting_structure": "a guess, made by exchanging Pb and Bi on two sites of an entry of the Crystallography Open Database", "before_relaxation": {"space_group": "Cmcm", "cell": {"a": 4.09, "b": 13.58, "c": 20.51}, "sites": [["Pb", "4c", 0, 0.1632, 0.25], ["Bi", "8f", 0, 0.082, 0.6428], ["Pb", "8f", 0, 0.3622, 0.5441], ["S", "4a", 0, 0, 0], ["S", "4c", 0, 0.81, 0.25], ["S", "8f", 0, 0.275, 0.087], ["S", "8f", 0, 0.457, 0.673]]}}, "values": {"volume_Å3_per_atom": 27.69, "density_g_per_cm3": 6.72, "formation_energy_eV_per_atom": -0.406, "band_gap_eV": 0.83, "least_direct_gap_eV": 0.83, "magnetic_order": "none"}, "notes_on_the_results": {"notes": ["Relaxed Pb₃Bi₂S₆: space group Cmcm, 22 atoms in the primitive cell, 27.69 Å³ per atom, 6.72 g/cm³", "Neighbours: Pb1 has 4 S (2 at 2.83 and 2 at 3.24 Å, the nearest two 95° apart) [PbS₄, all to one side, with angles of 77, 95 and 141°; 4 more S at 3.48 Å]. Bi has 6 S at 2.75 to 3.02 Å [BiS₆ octahedron, angles 84 to 96°]. Pb2 has 5 S (1 at 2.76, 2 at 3.01 and 2 at 3.03 Å) [PbS₅ square pyramid; 1 more S at 3.48 Å]. S1 has 2 Bi at 3.02 Å and 4 Pb at 3.03 Å. S2 has 2 Bi at 2.75 Å and 2 Pb at 2.83 Å. S3 has 2 Bi at 2.93 Å and 3 Pb (2 at 3.01 and 1 at 3.24 Å). S4 has 1 Pb at 2.76 Å and 2 Bi at 2.81 Å.", "DFT ends in this structure both from the starting structure and from a learned potential's guess.", "Formation energy: −0.406 eV per atom, from fcc Pb (space group Fm-3m), rhombohedral Bi (space group R-3m) and orthorhombic S₈ (space group Fddd).", "Magnetism: no moments survive from a start with parallel spins.", "Band gap (revPBE): 0.83 eV, direct, at the zone-boundary point k = (0, 1, 0). Spin–orbit coupling, which is left out, may narrow or close this gap. In our tests on 266 insulators with bismuth, pooled over methods from PBE and r²SCAN to hybrids and G₀W₀, it took 0.45 eV off the gap in the median, and up to 1.7. Here k is in the reciprocal axes of the conventional cell."]}, "run_times": {"this_calculation": ["The learned potential PET-MAD, first guess at the structure, which DFT may not use (22 atoms): 9 s on 4 vCPUs (Intel Xeon).", "revPBE single point, 2 runs (22 atoms, 24 k-points, spin-polarised): 18 to 19 s each on 4 vCPUs (AMD EPYC).", "revPBE relaxation, 4 runs (22 atoms): from 7 s (40 k-points, 2 steps) to 20 s (40 k-points, 12 steps) on 16 vCPUs, summing to 58 s.", "revPBE relaxation (22 atoms, 24 k-points, 7 steps): 28 s on 4 vCPUs (AMD EPYC).", "revPBE single point with band energies, 2 runs (22 atoms, 48 k-points): 7 s (bands at 23 k-points) and 12 s (bands at 62 k-points) on 16 vCPUs (AMD EPYC).", "Together these used 25 vCPU-minutes."]}}